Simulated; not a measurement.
{"formula": "CuAlSnS4", "space_group": "Imma", "property": "Bader charges", "method": {"name": "r²SCAN, with Bader's analysis of the density", "program": "our DFT code", "known_error": "In our tests on over 100 crystals, our DFT code's and VASP's mean charges of an element differed by 0.01 e in the median, and by about 0.3 e at most, in perchlorates, where our DFT code's match a calculation with all the electrons."}, "notes": ["Sites are numbered by element in the order of the structure's list, and are given only where an element's atoms differ by 0.05 e or more.", "A Bader charge is not an oxidation state: in a salt it's usually smaller, and in an alloy it also counts how the atoms share the space.", "Our own script averages the atoms' charges, and gives any maximum of the density on a bond between two like atoms of a non-metal or metalloid to those atoms.", "The values leave out spin–orbit coupling.", "The remaining notes are on the crystal's structure and ground state.", "r²SCAN puts Cu's and Ag's filled d levels too high, so such a compound's gap is typically 0.6 to 1.1 eV too narrow, and can close."], "structure": {"cell": {"a": 7.151, "b": 7.288, "c": 10.189}, "sites": [["Cu", "4e", 0, 0.25, 0.6333], ["Al", "4c", 0.25, 0.25, 0.25], ["Sn", "4a", 0, 0, 0], ["S", "8h", 0, 0.0212, 0.2492], ["S", "8i", 0.2493, 0.25, 0.4903]], "relaxed_in": "r²SCAN", "starting_structure": "a calculated one from the Materials Project"}, "values": {"mean_charges_e": {"Cu": 0.59, "Al": 2.35, "Sn": 1.69, "S": -1.16}, "charges_of_unlike_sites_e": {"S1": -1.24, "S2": -1.07}, "mean_basin_volumes_Å3": {"Cu": 14.4, "Al": 4.8, "Sn": 14.3, "S": 24.8}}, "ground_state": {"method": "r²SCAN", "program": "our DFT code", "energy_above_hull_meV_per_atom": 0, "magnetic_order": "none"}, "run_times": {"this_property": ["Our DFT code, r²SCAN single point with Bader charges (14 atoms, 144 k-points): 26 s on 4 vCPUs (AMD EPYC)."]}}